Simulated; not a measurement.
{"formula": "CaCuO2", "space_group": "C2/m", "property": "altermagnetism and spin splitting", "method": {"name": "r²SCAN+U (U = 3 eV on Cu)", "program": "dft", "known_error": "Its classing of a given order agreed with a second analysis for all 137 antiferromagnets in our tests, so it is as sure as the calculated order and structure."}, "notes": ["These values belong to the calculated collinear order, which may well not be the real one, and another order would have others.", "The remaining notes are on the crystal's structure and ground state.", "In our tests on ten oxides and oxychlorides of divalent Cu, the gap in r²SCAN with a U missed measured ones by 0.4 eV on average, and was from 1.0 too narrow to 0.4 too wide.", "r²SCAN+U can choose the wrong magnetic order, or give one to a crystal that really has none."], "caution": "The crystal's structure or ground state is in some doubt; see the notes after the results.", "structure": {"cell": {"a": 6.308, "b": 2.993, "c": 6.038, "beta": 121.58}, "sites": [["Ca", "2a", 0, 0, 0], ["Cu", "2c", 0, 0, 0.5], ["O", "4i", 0.4425, 0, 0.2562]], "relaxed_in": "r²SCAN+U (U = 3 eV on Cu)", "starting_structure": "a calculated one from the Alexandria database"}, "values": {"is_altermagnet": false, "largest_spin_moment_within_a_sphere_μB": 0.66}, "measured": ["Measured on CaCuO2 (P4/mmm): ordered moment 0.51 μB (for Cu)."], "ground_state": {"method": "r²SCAN+U", "program": "dft", "energy_above_hull_meV_per_atom": 47, "magnetic_order": "antiferromagnetic"}, "notes_on_the_results": {"notes": ["In the calculated order, spins are parallel out to 3.49 Å, and opposed in all of the Cu–Cu pairs at 5.36 Å and in none at 5.49 Å. The real crystal's pattern can be another.", "It isn't an altermagnet, since a translation takes one spin's atoms to the other's, which makes the two spins' bands the same at every k-point. None of the orders that were searched is one.", "The remaining notes are on the crystal's structure and ground state.", "Another structure of this formula, one from the Materials Project in space group P4/mmm, lies 34 meV per atom below the crystal."]}}